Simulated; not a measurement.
{"formula": "V3Cr2Ga2", "space_group": "C2/m", "property": "altermagnetism and spin splitting", "method": {"name": "r²SCAN", "program": "dft", "known_error": "Its classing of a given order agreed with a second analysis for all 137 antiferromagnets in our tests, so it is as sure as the calculated order and structure."}, "notes": ["The remaining notes are on the crystal's structure and ground state.", "r²SCAN puts the magnetic metals Cr, Fe and Co too low in energy beside many of their compounds, so one that has been made can seem unstable, most of all where that element is among its competing phases.", "r²SCAN can give a metal moments that are too large, or that the real one lacks, and can choose the wrong order."], "values": {"is_altermagnet": false, "largest_spin_moment_within_a_sphere_μB": 2.09}, "structure": {"cell": {"a": 9.096, "b": 3.115, "c": 6.764, "beta": 96.31}, "sites": [["V", "2a", 0, 0, 0], ["V", "4i", 0.1433, 0, 0.4282], ["Cr", "4i", 0.3018, 0, 0.8635], ["Ga", "4i", 0.4161, 0, 0.2751]], "relaxed_in": "r²SCAN", "starting_structure": "a calculated one from the Alexandria database"}, "ground_state": {"method": "r²SCAN", "program": "dft", "energy_above_hull_meV_per_atom": 77, "magnetic_order": "antiferromagnetic"}, "notes_on_the_results": {"notes": ["In the calculated order, spins are opposed in all of the Cr–V1 pairs at 2.48 Å and in all of the V2–V2 pairs at 2.59 Å. An element's sites are numbered as they come in the structure. The real crystal's pattern can be another.", "It isn't an altermagnet, since a translation takes one spin's atoms to the other's, which makes the two spins' bands the same at every k-point. None of the orders that were searched is one."]}}